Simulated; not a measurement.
{"series": "Fluorite oxides with 2 La on cation sites and 1 anion vacancy, in a cell of 32 formula units, as a (001) film at +2% strain", "what_changes": "the host", "about": "These values are gathered from the members' own records, and the series may have further members that aren't given here. A pair of members is compared in the methods that have both. The methods disagree on it if two put it in opposite orders, each by more than any stated margin, and it's otherwise too close to tell if one is within that margin. Signs are counted likewise. A percentage is null where the mean size is within the margin. Agreement between methods doesn't show that they're right.", "quantities": [{"quantity": "the monoclinic (P2₁/c) phase's energy over that of the polar phase in the film's named orientation, in meV per formula unit", "methods_and_checks": ["DFT, from structures that the learned potential PET-MAD proposed. Each semilocal functional has its own relaxations, and any other method is a single point on those of r²SCAN+rVV10. A film is a bulk cell, strained from its own composition's stress-free polar phase. This phase takes its lowest orientation on that plane in r²SCAN+rVV10, while the polar one that it's set against isn't turned. The other methods mostly keep that orientation, which needn't be their lowest. The nearest checks against measurements follow, for r²SCAN+rVV10. The tetragonal phase's energy over the monoclinic's at 0 K, against the heats of that change in hot HfO2 and ZrO2: 28% too high on 2 values (mark 30%); the change is 98% off. This missed our marks. Whether the dopants with which one lab found a high remanent polarisation (Y, La, Sr, Ba, Nd, Sm and Er) favour polar over monoclinic HfO2, at 6.25%, more than those with a low one (Al, Ga, In, Mg, Co and Ni): 42 of 42 pairs go the right way. This met our marks. The order within either group wasn't tested. Which way HfO2's phases move with more Y, Sr, Ba, Mg or Ce, against experiment: 5 of 6 go the right way. This met our marks. The wrong one is Mg's."], "members": [{"member": "Hf0.5Zr0.5O2", "r²SCAN+rVV10": -36.2, "r²SCAN": -52.2, "PBEsol": -53.6, "LDA": -42.0, "HSE06": -62.7}, {"member": "HfO2", "r²SCAN+rVV10": -42.0, "r²SCAN": -58.7, "PBEsol": -58.7, "LDA": -47.9, "HSE06": -59.9}, {"member": "ZrO2", "r²SCAN+rVV10": -34.1, "r²SCAN": -49.6, "PBEsol": -52.0, "LDA": -40.0, "HSE06": -66.8}], "agreement": {"margin": 2.0, "all methods": {"on_each_member's_sign": {"agree": 3, "disagree": 0}, "on_each_pair's_order": {"agree": 0, "disagree": 3}}, "r²SCAN against r²SCAN+rVV10": {"on_each_member's_sign": {"agree": 3, "disagree": 0}, "on_each_pair's_order": {"agree": 3, "disagree": 0}, "mean_difference": -16.1, "mean_absolute_difference_as_percent_of_the_mean_size": 42.9, "mean_absolute_difference_in_changes_between_members_as_percent_of_their_mean_size": 15.2}, "PBEsol against r²SCAN+rVV10": {"on_each_member's_sign": {"agree": 3, "disagree": 0}, "on_each_pair's_order": {"agree": 2, "disagree": 0, "too_close_to_tell": 1}, "mean_difference": -17.3, "mean_absolute_difference_as_percent_of_the_mean_size": 46.3, "mean_absolute_difference_in_changes_between_members_as_percent_of_their_mean_size": 15.2}, "LDA against r²SCAN+rVV10": {"on_each_member's_sign": {"agree": 3, "disagree": 0}, "on_each_pair's_order": {"agree": 2, "disagree": 0, "too_close_to_tell": 1}, "mean_difference": -5.87, "mean_absolute_difference_as_percent_of_the_mean_size": 15.7, "mean_absolute_difference_in_changes_between_members_as_percent_of_their_mean_size": 1.3}, "HSE06 against r²SCAN+rVV10": {"on_each_member's_sign": {"agree": 3, "disagree": 0}, "on_each_pair's_order": {"agree": 0, "disagree": 3}, "mean_difference": -25.7, "mean_absolute_difference_as_percent_of_the_mean_size": 68.7, "mean_absolute_difference_in_changes_between_members_as_percent_of_their_mean_size": 187.3}}}, {"quantity": "the best-oriented polar phase's energy over that of the polar phase in the film's named orientation, in meV per formula unit", "methods_and_checks": ["DFT, from structures that the learned potential PET-MAD proposed. Each semilocal functional has its own relaxations, and any other method is a single point on those of r²SCAN+rVV10. A film is a bulk cell, strained from its own composition's stress-free polar phase. This phase takes its lowest orientation on that plane in r²SCAN+rVV10, while the polar one that it's set against isn't turned. The other methods mostly keep that orientation, which needn't be their lowest. The nearest checks against measurements follow, for r²SCAN+rVV10. The tetragonal phase's energy over the monoclinic's at 0 K, against the heats of that change in hot HfO2 and ZrO2: 28% too high on 2 values (mark 30%); the change is 98% off. This missed our marks. Whether the dopants with which one lab found a high remanent polarisation (Y, La, Sr, Ba, Nd, Sm and Er) favour polar over monoclinic HfO2, at 6.25%, more than those with a low one (Al, Ga, In, Mg, Co and Ni): 42 of 42 pairs go the right way. This met our marks. The order within either group wasn't tested. Which way HfO2's phases move with more Y, Sr, Ba, Mg or Ce, against experiment: 5 of 6 go the right way. This met our marks. The wrong one is Mg's."], "members": [{"member": "Hf0.5Zr0.5O2", "r²SCAN+rVV10": -14.9, "r²SCAN": -14.4, "PBEsol": -13.7, "LDA": -13.8, "HSE06": -13.2}, {"member": "HfO2", "r²SCAN+rVV10": -15.8, "r²SCAN": -15.5, "PBEsol": -14.6, "LDA": -14.8, "HSE06": -11.4}, {"member": "ZrO2", "r²SCAN+rVV10": -14.1, "r²SCAN": -13.8, "PBEsol": -13.1, "LDA": -13.3, "HSE06": -14.4}], "agreement": {"margin": 2.0, "all methods": {"on_each_member's_sign": {"agree": 3, "disagree": 0}, "on_each_pair's_order": {"agree": 0, "disagree": 0, "too_close_to_tell": 3}}, "r²SCAN against r²SCAN+rVV10": {"on_each_member's_sign": {"agree": 3, "disagree": 0}, "on_each_pair's_order": {"agree": 0, "disagree": 0, "too_close_to_tell": 3}, "mean_difference": 0.367, "mean_absolute_difference_as_percent_of_the_mean_size": 2.5, "mean_absolute_difference_in_changes_between_members_as_percent_of_their_mean_size": null}, "PBEsol against r²SCAN+rVV10": {"on_each_member's_sign": {"agree": 3, "disagree": 0}, "on_each_pair's_order": {"agree": 0, "disagree": 0, "too_close_to_tell": 3}, "mean_difference": 1.13, "mean_absolute_difference_as_percent_of_the_mean_size": 7.6, "mean_absolute_difference_in_changes_between_members_as_percent_of_their_mean_size": null}, "LDA against r²SCAN+rVV10": {"on_each_member's_sign": {"agree": 3, "disagree": 0}, "on_each_pair's_order": {"agree": 0, "disagree": 0, "too_close_to_tell": 3}, "mean_difference": 0.967, "mean_absolute_difference_as_percent_of_the_mean_size": 6.5, "mean_absolute_difference_in_changes_between_members_as_percent_of_their_mean_size": null}, "HSE06 against r²SCAN+rVV10": {"on_each_member's_sign": {"agree": 3, "disagree": 0}, "on_each_pair's_order": {"agree": 0, "disagree": 0, "too_close_to_tell": 3}, "mean_difference": 1.93, "mean_absolute_difference_as_percent_of_the_mean_size": 14.3, "mean_absolute_difference_in_changes_between_members_as_percent_of_their_mean_size": null}}}, {"quantity": "the polar phase's gap, in eV", "methods_and_checks": ["DFT, from structures that the learned potential PET-MAD proposed. Each semilocal functional has its own relaxations, and any other method is a single point on those of r²SCAN+rVV10. A film is a bulk cell, strained from its own composition's stress-free polar phase. The gap counts a defect's level. The nearest checks against measurements follow. The HSE06 gap, against a film of Hf0.5Zr0.5O2: 6% too high on 1 value (mark 10%). This met our marks."], "members": [{"member": "Hf0.5Zr0.5O2", "r²SCAN+rVV10": 3.87, "r²SCAN": 3.93, "PBEsol": 3.43, "LDA": 3.39, "HSE06": 4.93}, {"member": "HfO2", "r²SCAN+rVV10": 3.94, "r²SCAN": 4.01, "PBEsol": 3.48, "LDA": 3.44, "HSE06": 5.01}, {"member": "ZrO2", "r²SCAN+rVV10": 3.79, "r²SCAN": 3.84, "PBEsol": 3.36, "LDA": 3.32, "HSE06": 4.85}], "agreement": {"margin": 0.03, "all methods": {"on_each_member's_sign": {"agree": 3, "disagree": 0}, "on_each_pair's_order": {"agree": 3, "disagree": 0}}, "r²SCAN against r²SCAN+rVV10": {"on_each_member's_sign": {"agree": 3, "disagree": 0}, "on_each_pair's_order": {"agree": 3, "disagree": 0}, "mean_difference": 0.06, "mean_absolute_difference_as_percent_of_the_mean_size": 1.6, "mean_absolute_difference_in_changes_between_members_as_percent_of_their_mean_size": 13.3}, "PBEsol against r²SCAN+rVV10": {"on_each_member's_sign": {"agree": 3, "disagree": 0}, "on_each_pair's_order": {"agree": 3, "disagree": 0}, "mean_difference": -0.443, "mean_absolute_difference_as_percent_of_the_mean_size": 11.5, "mean_absolute_difference_in_changes_between_members_as_percent_of_their_mean_size": 20.0}, "LDA against r²SCAN+rVV10": {"on_each_member's_sign": {"agree": 3, "disagree": 0}, "on_each_pair's_order": {"agree": 3, "disagree": 0}, "mean_difference": -0.483, "mean_absolute_difference_as_percent_of_the_mean_size": 12.5, "mean_absolute_difference_in_changes_between_members_as_percent_of_their_mean_size": 20.0}, "HSE06 against r²SCAN+rVV10": {"on_each_member's_sign": {"agree": 3, "disagree": 0}, "on_each_pair's_order": {"agree": 3, "disagree": 0}, "mean_difference": 1.06, "mean_absolute_difference_as_percent_of_the_mean_size": 27.5, "mean_absolute_difference_in_changes_between_members_as_percent_of_their_mean_size": 6.7}}}, {"quantity": "the barrier to uniform reversal by the tetragonal structure, in meV per formula unit", "methods_and_checks": ["DFT, from structures that the learned potential PET-MAD proposed. Each semilocal functional has its own relaxations, and any other method is a single point on those of r²SCAN+rVV10. A film is a bulk cell, strained from its own composition's stress-free polar phase. A barrier is its top over the starting state, so it leaves out the larger climb from any lower structure on the way. Barriers have no measured values. The nearest checks against measurements follow, for r²SCAN+rVV10. The steepest slope of a uniform reversal's energy against its polarisation, on the route where it's least, against the coercive fields along c of (111) HfO2 films with Ce, Y or Zr: 7.7 times as large on 5 values (mark 50%). This missed our marks. Films switch by nuclei and moving walls."], "members": [{"member": "Hf0.5Zr0.5O2", "note": "Its own record lists a doubt. In r²SCAN, the reversed state of the route by the tetragonal structure relaxed to a structure nearer to the monoclinic phase.", "r²SCAN+rVV10": 56.9, "PBEsol": 53.2, "LDA": 56.8, "HSE06": 53.1}, {"member": "HfO2", "r²SCAN+rVV10": 64.0, "r²SCAN": 49.6, "PBEsol": 52.8, "LDA": 67.9, "HSE06": 50.3}, {"member": "ZrO2", "note": "Its own record lists a doubt. In r²SCAN, the reversed state of the route by the tetragonal structure relaxed to a structure nearer to the monoclinic phase. The structure found as the top of the route by the tetragonal structure lies no higher than an end of its path in HSE06 (27.8 meV per formula unit), so it's no top there, and isn't given as a barrier.", "r²SCAN+rVV10": 36.4, "PBEsol": 35.1, "LDA": 42.4}], "agreement": {"margin": 2.0, "all methods": {"on_each_member's_sign": {"agree": 3, "disagree": 0}, "on_each_pair's_order": {"agree": 2, "disagree": 1}}, "PBEsol against r²SCAN+rVV10": {"on_each_member's_sign": {"agree": 3, "disagree": 0}, "on_each_pair's_order": {"agree": 2, "disagree": 0, "too_close_to_tell": 1}, "mean_difference": -5.4, "mean_absolute_difference_as_percent_of_the_mean_size": 10.3, "mean_absolute_difference_in_changes_between_members_as_percent_of_their_mean_size": 35.9}, "LDA against r²SCAN+rVV10": {"on_each_member's_sign": {"agree": 3, "disagree": 0}, "on_each_pair's_order": {"agree": 3, "disagree": 0}, "mean_difference": 3.27, "mean_absolute_difference_as_percent_of_the_mean_size": 6.4, "mean_absolute_difference_in_changes_between_members_as_percent_of_their_mean_size": 22.1}, "HSE06 against r²SCAN+rVV10": {"on_each_member's_sign": {"agree": 2, "disagree": 0}, "on_each_pair's_order": {"agree": 0, "disagree": 1}, "mean_difference": -8.75, "mean_absolute_difference_as_percent_of_the_mean_size": 14.5, "mean_absolute_difference_in_changes_between_members_as_percent_of_their_mean_size": 139.4}}}, {"quantity": "the barrier to uniform reversal across the cation planes, in meV per formula unit", "methods_and_checks": ["DFT, from structures that the learned potential PET-MAD proposed. Each semilocal functional has its own relaxations, and any other method is a single point on those of r²SCAN+rVV10. A film is a bulk cell, strained from its own composition's stress-free polar phase. A barrier is its top over the starting state, so it leaves out the larger climb from any lower structure on the way. Barriers have no measured values. The nearest checks against measurements follow, for r²SCAN+rVV10. The steepest slope of a uniform reversal's energy against its polarisation, on the route where it's least, against the coercive fields along c of (111) HfO2 films with Ce, Y or Zr: 7.7 times as large on 5 values (mark 50%). This missed our marks. Films switch by nuclei and moving walls."], "members": [{"member": "Hf0.5Zr0.5O2", "r²SCAN+rVV10": 145.7, "r²SCAN": 162.9, "PBEsol": 146.4, "LDA": 135.8, "HSE06": 180.8}, {"member": "HfO2", "r²SCAN+rVV10": 161.1, "r²SCAN": 179.0, "PBEsol": 160.4, "LDA": 150.2, "HSE06": 193.2}, {"member": "ZrO2", "r²SCAN+rVV10": 134.6, "r²SCAN": 152.1, "PBEsol": 135.9, "LDA": 125.0, "HSE06": 172.4}], "agreement": {"margin": 2.0, "all methods": {"on_each_member's_sign": {"agree": 3, "disagree": 0}, "on_each_pair's_order": {"agree": 3, "disagree": 0}}, "r²SCAN against r²SCAN+rVV10": {"on_each_member's_sign": {"agree": 3, "disagree": 0}, "on_each_pair's_order": {"agree": 3, "disagree": 0}, "mean_difference": 17.5, "mean_absolute_difference_as_percent_of_the_mean_size": 11.9, "mean_absolute_difference_in_changes_between_members_as_percent_of_their_mean_size": 2.6}, "PBEsol against r²SCAN+rVV10": {"on_each_member's_sign": {"agree": 3, "disagree": 0}, "on_each_pair's_order": {"agree": 3, "disagree": 0}, "mean_difference": 0.433, "mean_absolute_difference_as_percent_of_the_mean_size": 0.6, "mean_absolute_difference_in_changes_between_members_as_percent_of_their_mean_size": 7.5}, "LDA against r²SCAN+rVV10": {"on_each_member's_sign": {"agree": 3, "disagree": 0}, "on_each_pair's_order": {"agree": 3, "disagree": 0}, "mean_difference": -10.1, "mean_absolute_difference_as_percent_of_the_mean_size": 6.9, "mean_absolute_difference_in_changes_between_members_as_percent_of_their_mean_size": 4.9}, "HSE06 against r²SCAN+rVV10": {"on_each_member's_sign": {"agree": 3, "disagree": 0}, "on_each_pair's_order": {"agree": 3, "disagree": 0}, "mean_difference": 35.0, "mean_absolute_difference_as_percent_of_the_mean_size": 23.8, "mean_absolute_difference_in_changes_between_members_as_percent_of_their_mean_size": 21.5}}}, {"quantity": "the barrier on the lowest free path found, in meV per formula unit", "methods_and_checks": ["DFT, from structures that the learned potential PET-MAD proposed. Each semilocal functional has its own relaxations, and any other method is a single point on those of r²SCAN+rVV10. A film is a bulk cell, strained from its own composition's stress-free polar phase. A barrier is its top over the starting state, so it leaves out the larger climb from any lower structure on the way. On a free path the rows of atoms needn't reverse in step, so its barrier depends on the cell's size. The main method is r²SCAN+rVV10. The other methods have only the saddle that is highest in the main one. Barriers have no measured values. The nearest checks against measurements follow, for r²SCAN+rVV10. The steepest slope of a uniform reversal's energy against its polarisation, on the route where it's least, against the coercive fields along c of (111) HfO2 films with Ce, Y or Zr: 7.7 times as large on 5 values (mark 50%). This missed our marks. Films switch by nuclei and moving walls."], "members": [{"member": "Hf0.5Zr0.5O2", "note": "Not every route had a reversed state to search towards.", "r²SCAN+rVV10": 38.8, "r²SCAN": 37.2, "PBEsol": 29.6, "LDA": 33.3, "HSE06": 36.0}, {"member": "HfO2", "note": "Not every route had a reversed state to search towards.", "r²SCAN+rVV10": 36.2, "r²SCAN": 38.9, "PBEsol": 33.1, "LDA": 32.9, "HSE06": 39.0}, {"member": "ZrO2", "note": "Not every route had a reversed state to search towards. Its own record lists a doubt. In r²SCAN no saddle was found near the free path's top, so it has no value there. The structure found as the free path's top lies no higher than an end of its path in HSE06 (27.0 meV per formula unit), so it's no top there, and isn't given as a barrier.", "r²SCAN+rVV10": 33.5, "PBEsol": 31.0, "LDA": 34.7}], "agreement": {"margin": 2.0, "all methods": {"on_each_member's_sign": {"agree": 3, "disagree": 0}, "on_each_pair's_order": {"agree": 0, "disagree": 1, "too_close_to_tell": 2}}, "PBEsol against r²SCAN+rVV10": {"on_each_member's_sign": {"agree": 3, "disagree": 0}, "on_each_pair's_order": {"agree": 1, "disagree": 1, "too_close_to_tell": 1}, "mean_difference": -4.93, "mean_absolute_difference_as_percent_of_the_mean_size": 13.6, "mean_absolute_difference_in_changes_between_members_as_percent_of_their_mean_size": 126.4}, "LDA against r²SCAN+rVV10": {"on_each_member's_sign": {"agree": 3, "disagree": 0}, "on_each_pair's_order": {"agree": 0, "disagree": 0, "too_close_to_tell": 3}, "mean_difference": -2.53, "mean_absolute_difference_as_percent_of_the_mean_size": 9.2, "mean_absolute_difference_in_changes_between_members_as_percent_of_their_mean_size": 126.4}, "r²SCAN against r²SCAN+rVV10": {"on_each_member's_sign": {"agree": 2, "disagree": 0}, "on_each_pair's_order": {"agree": 0, "disagree": 0, "too_close_to_tell": 1}, "mean_difference": 0.55, "mean_absolute_difference_as_percent_of_the_mean_size": 5.7, "mean_absolute_difference_in_changes_between_members_as_percent_of_their_mean_size": 165.4}, "HSE06 against r²SCAN+rVV10": {"on_each_member's_sign": {"agree": 2, "disagree": 0}, "on_each_pair's_order": {"agree": 0, "disagree": 1}, "mean_difference": 0.0, "mean_absolute_difference_as_percent_of_the_mean_size": 7.5, "mean_absolute_difference_in_changes_between_members_as_percent_of_their_mean_size": 215.4}}}, {"quantity": "the polarisation that reverses by the tetragonal structure, in μC/cm²", "methods_and_checks": ["DFT, from structures that the learned potential PET-MAD proposed. Each semilocal functional has its own relaxations, and any other method is a single point on those of r²SCAN+rVV10. A film is a bulk cell, strained from its own composition's stress-free polar phase. The nearest checks against measurements follow, for r²SCAN+rVV10. The polarisation by the tetragonal route, against spontaneous ones inferred from Y-doped HfO2 films: 12% off on 3 values (mark 20%). This met our marks. That polarisation, against √3 times the remanent one of (111) HfO2 films with Ce, Y or Zr: 2.1 times as large on 5 values (mark 20%); the changes are 46% off; 2 of 2 go the right way. This missed our marks. A remanent value counts only the part of a film that is polar and switches."], "members": [{"member": "Hf0.5Zr0.5O2", "note": "Its own record lists a doubt. In r²SCAN, the reversed state of the route by the tetragonal structure relaxed to a structure nearer to the monoclinic phase.", "r²SCAN+rVV10": 39.5, "PBEsol": 40.4, "LDA": 43.9}, {"member": "HfO2", "r²SCAN+rVV10": 40.3, "r²SCAN": 37.1, "PBEsol": 40.9, "LDA": 44.6}, {"member": "ZrO2", "note": "Its own record lists a doubt. In r²SCAN, the reversed state of the route by the tetragonal structure relaxed to a structure nearer to the monoclinic phase.", "r²SCAN+rVV10": 35.3, "PBEsol": 37.8, "LDA": 42.5}], "agreement": {"margin": 0.3, "all methods": {"on_each_member's_sign": {"agree": 3, "disagree": 0}, "on_each_pair's_order": {"agree": 3, "disagree": 0}}, "PBEsol against r²SCAN+rVV10": {"on_each_member's_sign": {"agree": 3, "disagree": 0}, "on_each_pair's_order": {"agree": 3, "disagree": 0}, "mean_difference": 1.33, "mean_absolute_difference_as_percent_of_the_mean_size": 3.5, "mean_absolute_difference_in_changes_between_members_as_percent_of_their_mean_size": 38.0}, "LDA against r²SCAN+rVV10": {"on_each_member's_sign": {"agree": 3, "disagree": 0}, "on_each_pair's_order": {"agree": 3, "disagree": 0}, "mean_difference": 5.3, "mean_absolute_difference_as_percent_of_the_mean_size": 13.8, "mean_absolute_difference_in_changes_between_members_as_percent_of_their_mean_size": 58.0}}}, {"quantity": "the polarisation that reverses across the cation planes, in μC/cm²", "methods_and_checks": ["DFT, from structures that the learned potential PET-MAD proposed. Each semilocal functional has its own relaxations, and any other method is a single point on those of r²SCAN+rVV10. A film is a bulk cell, strained from its own composition's stress-free polar phase. The nearest checks against measurements follow, for r²SCAN+rVV10. The polarisation by the tetragonal route, against spontaneous ones inferred from Y-doped HfO2 films: 12% off on 3 values (mark 20%). This met our marks. That polarisation, against √3 times the remanent one of (111) HfO2 films with Ce, Y or Zr: 2.1 times as large on 5 values (mark 20%); the changes are 46% off; 2 of 2 go the right way. This missed our marks. A remanent value counts only the part of a film that is polar and switches."], "members": [{"member": "Hf0.5Zr0.5O2", "r²SCAN+rVV10": 68.7, "r²SCAN": 71.2, "PBEsol": 68.7, "LDA": 66.9}, {"member": "HfO2", "r²SCAN+rVV10": 69.6, "r²SCAN": 72.0, "PBEsol": 69.4, "LDA": 67.6}, {"member": "ZrO2", "r²SCAN+rVV10": 68.9, "r²SCAN": 71.4, "PBEsol": 68.9, "LDA": 67.0}], "agreement": {"margin": 0.3, "all methods": {"on_each_member's_sign": {"agree": 3, "disagree": 0}, "on_each_pair's_order": {"agree": 2, "disagree": 0, "too_close_to_tell": 1}}, "r²SCAN against r²SCAN+rVV10": {"on_each_member's_sign": {"agree": 3, "disagree": 0}, "on_each_pair's_order": {"agree": 2, "disagree": 0, "too_close_to_tell": 1}, "mean_difference": 2.47, "mean_absolute_difference_as_percent_of_the_mean_size": 3.6, "mean_absolute_difference_in_changes_between_members_as_percent_of_their_mean_size": 11.1}, "PBEsol against r²SCAN+rVV10": {"on_each_member's_sign": {"agree": 3, "disagree": 0}, "on_each_pair's_order": {"agree": 2, "disagree": 0, "too_close_to_tell": 1}, "mean_difference": -0.0667, "mean_absolute_difference_as_percent_of_the_mean_size": 0.1, "mean_absolute_difference_in_changes_between_members_as_percent_of_their_mean_size": 22.2}, "LDA against r²SCAN+rVV10": {"on_each_member's_sign": {"agree": 3, "disagree": 0}, "on_each_pair's_order": {"agree": 2, "disagree": 0, "too_close_to_tell": 1}, "mean_difference": -1.9, "mean_absolute_difference_as_percent_of_the_mean_size": 2.8, "mean_absolute_difference_in_changes_between_members_as_percent_of_their_mean_size": 22.2}}}]}